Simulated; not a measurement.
{"material": "YZn₃ on InAlAs₂(110)", "family": "metallic compounds on III–V and II–VI semiconductors", "design": {"semiconductor": "InAlAs2", "face": "(110)", "contact": "YZn3"}, "name": "YZn₃ on InAlAs₂(110)", "semiconductor": "InAlAs2", "semiconductor_face": "(110)", "contact": "YZn3", "contact_structure": "relaxed from COD 2106397", "contact_space_group": "Pnma", "spin": "none, so any magnetic order is left out", "terminating_element": null, "segregated_element": null, "method": "Periodic cells of alternating semiconductor and contact, each with two interfaces and its own orientation of the contact, which takes the strain. The learned potential PET-MAD chose each cell's endings and arrangement. Our DFT code then relaxed all but the semiconductor's middle in r²SCAN (PAW, 480 eV). A barrier joins r²SCAN's Fermi level to the bulk's HSE06 band edges through the electrostatic potential in that middle, with spin–orbit coupling in the valence edge. It and the interface energy are means of the cell's two interfaces. The interface energy is against the bulk semiconductor and the strained contact, whose strain energy is the learned potential's, at the chemical potentials given, which are in the middle of any range that is left free, and against the pure element for any added atoms. That with no reservoir has each cell at the potentials that favour it least, of those that the two crystals allow with the difference between the two mixed elements held as given. A relaxation has settled once its forces are under 0.12 eV/Å and the next step promises under 0.03 eV, or once they are under 0.35 eV/Å and two steps have gained under 0.03 eV.", "check_against_measurements": {"summary": "This method failed its comparison with measurements on such contacts. Against 47 published barriers of cleanly laid contacts on III–V crystals, nearly all pure metals and two on an antimony-covered face, it was 0.30 eV off (root mean square), and 0.19 eV too low on average. The difference between two contacts on one crystal was 0.22 eV off, which is worse than the 0.17 eV of predicting none, though the difference between two semiconductors under one metal did beat that. These compounds, the ordered alloys and interface energies are unchecked. So these values are this method's, and aren't known to be a real contact's.", "properties": {}}, "notes": ["arsenic's chemical potential is against its layers as r²SCAN relaxed them, which lie much further apart than in grey arsenic", "every interface is clean and at 0 K; the search lets the outer 3 to 4 Å of each crystal mix, which for a reactive metal can take up most or all of the contact, as that may be only 11 Å thick", "the search is short and can miss the lowest arrangement, and the barriers have no image lowering or band bending", "the k-mesh is shifted to leave out the zone's centre, so states at a band's very edge aren't sampled; a negative barrier means that the Fermi level lies in the band, and its size is rough", "VASP supplied the band edges' small steps from the k-mesh to the true extrema, and the spin–orbit shift", "the two mixed elements' chemical potentials differ as the energies of formation of InAs and AlAs do, or as nearly as the contact allows", "InAlAs₂ is an ordered crystal, which stands for the alloy with equal parts"], "caution": "Some of these results are doubtful; see the notes after them.", "electron_barrier_eV": 0.39, "hole_barrier_eV": 0.97, "hse06_band_gap_eV": 1.36, "interface_energy_J_per_m2": 0.18, "interface_energy_with_no_reservoir_J_per_m2": 0.47, "values_are": "means over the cells", "cells_without_a_result": 0, "barrier_standard_error_eV": 0.17, "barrier_standard_error_is": "from the difference between a cell's two interfaces", "chemical_potentials_against_the_elements_eV": {"In": -0.37, "Al": -0.85, "As": -0.37, "Y": -0.83, "Zn": -0.28}, "cells": [{"contact_face": "(101)", "contact_strains_percent": [-1.7, -4.4], "area_angstrom2": 98.1, "formula": "Al24As51In25Y25Zn65", "electron_barrier_eV": 0.39, "hole_barrier_eV": 0.97, "interface_energy_J_per_m2": 0.18, "rough_electron_barriers_at_the_semiconductors_upper_and_lower_faces_from_the_field_in_its_middle_eV": [0.56, 0.22], "k_mesh": [4, 2, 1], "largest_force_eV_per_angstrom": 0.095, "relaxation_settled": true, "thickest_mixed_layer_angstrom": 2.0, "contact_atoms": 90, "contact_atoms_over_3.6_angstrom_from_the_semiconductors": 60, "structure_from_the_learned_potential": {"lattice_angstrom": [[8.311, 0.0, 0.0], [0.0, 11.803, 0.0], [4.009, 2.627, 42.338]], "species": ["Zn", "Zn", "Zn", "Zn", "Zn", "Zn", "Zn", "Zn", "Zn", "Zn", "Y", "Y", "Zn", "Zn", "Zn", "In", "Zn", "Y", "Y", "In", "In", "In", "As", "As", "As", "As", "Y", "As", "As", "Al", "Al", "Al", "As", "Al", "As", "As", "As", "As", "In", "As", "In", "In", "In", "Al", "Al", "Al", "Al", "As", "As", "As", "As", "As", "As", "As", "As", "In", "In", "In", "In", "Al", "As", "Al", "As", "Al", "As", "Al", "As", "As", "As", "As", "As", "In", "In", "In", "In", "Al", "As", "Al", "As", "Al", "As", "Al", "As", "As", "As", "As", "As", "In", "In", "In", "In", "Al", "As", "Al", "As", "Al", "As", "Al", "As", "As", "As", "As", "As", "In", "In", "In", "In", "Al", "Al", "Al", "Al", "As", "As", "As", "As", "As", "As", "As", "In", "Zn", "Y", "Y", "Y", "Y", "Zn", "Zn", "Zn", "Zn", "Zn", "Zn", "Zn", "Zn", "Zn", "Zn", "Y", "Y", "Zn", "Zn", "Zn", "Zn", "Y", "Y", "Zn", "Zn", "Zn", "Zn", "Zn", "Zn", "Zn", "Zn", "Y", "Y", "Zn", "Zn", "Zn", "Zn", "Y", "Y", "Zn", "Zn", "Zn", "Zn", "Zn", "Zn", "Zn", "Zn", "Y", "Y", "Zn", "Zn", "Zn", "Zn", "Y", "Y", "Zn", "Zn", "Zn", "Zn", "Zn", "Zn", "Zn", "Zn", "Y", "Y", "Zn", "Zn", "Zn", "Zn", "Y", "Y"], "cartesian_positions_angstrom": [[2.215, 4.936, -17.686], [6.356, 4.965, -17.618], [2.206, 11.491, -17.215], [6.406, 11.518, -17.196], [4.346, 3.489, -17.071], [0.079, 3.515, -17.027], [4.298, 1.012, -16.818], [0.206, 1.038, -16.561], [2.215, 8.971, -16.509], [6.351, 9.025, -16.471], [0.148, 6.775, -16.317], [4.252, 6.73, -16.251], [6.463, 2.309, -15.976], [4.23, 10.316, -15.772], [0.183, 10.305, -15.759], [2.152, 3.659, -15.226], [6.348, 4.758, -15.07], [2.248, 0.341, -14.281], [6.319, 11.73, -14.15], [4.624, 2.533, -13.979], [6.358, 8.212, -13.849], [2.195, 8.201, -13.833], [0.112, 5.445, -13.796], [4.205, 5.2, -13.776], [4.154, 10.164, -13.237], [0.175, 10.115, -13.241], [8.128, 2.804, -13.228], [1.95, 1.428, -11.602], [6.298, 1.313, -11.525], [4.095, 11.84, -11.414], [4.202, 5.921, -11.404], [0.034, 6.044, -11.37], [6.243, 7.295, -11.379], [0.056, 11.656, -11.289], [2.152, 7.265, -11.363], [0.015, 4.514, -9.423], [4.187, 4.497, -9.395], [4.137, 10.53, -9.319], [2.099, 2.932, -9.395], [0.008, 10.404, -9.222], [6.257, 2.912, -9.352], [6.191, 8.906, -9.328], [2.115, 8.876, -9.318], [8.309, 5.89, -7.285], [4.162, 5.869, -7.281], [4.147, 11.829, -7.234], [0.012, 11.822, -7.224], [6.222, 7.239, -7.299], [2.078, 1.368, -7.296], [2.091, 7.223, -7.288], [6.24, 1.342, -7.276], [8.311, 10.455, -5.194], [8.311, 4.554, -5.194], [4.156, 10.455, -5.194], [4.156, 4.554, -5.194], [6.233, 8.852, -5.194], [6.233, 2.951, -5.194], [2.078, 8.852, -5.194], [2.078, 2.951, -5.194], [8.311, 0.0, -3.117], [6.233, 7.249, -3.117], [8.311, 5.901, -3.117], [6.233, 1.348, -3.117], [4.156, 0.0, -3.117], [2.078, 7.249, -3.117], [4.156, 5.901, -3.117], [2.078, 1.348, -3.117], [8.311, 10.455, -1.039], [8.311, 4.554, -1.039], [4.156, 10.455, -1.039], [4.156, 4.554, -1.039], [6.233, 8.852, -1.039], [6.233, 2.951, -1.039], [2.078, 8.852, -1.039], [2.078, 2.951, -1.039], [8.311, 0.0, 1.039], [6.233, 7.249, 1.039], [8.311, 5.901, 1.039], [6.233, 1.348, 1.039], [4.156, 0.0, 1.039], [2.078, 7.249, 1.039], [4.156, 5.901, 1.039], [2.078, 1.348, 1.039], [8.311, 10.455, 3.117], [8.311, 4.554, 3.117], [4.156, 10.455, 3.117], [4.156, 4.554, 3.117], [6.233, 8.852, 3.117], [6.233, 2.951, 3.117], [2.078, 8.852, 3.117], [2.078, 2.951, 3.117], [8.311, 0.0, 5.194], [6.233, 7.249, 5.194], [8.311, 5.901, 5.194], [6.233, 1.348, 5.194], [4.156, 0.0, 5.194], [2.078, 7.249, 5.194], [4.156, 5.901, 5.194], [2.078, 1.348, 5.194], [-0.0, 10.312, 7.162], [4.155, 10.399, 7.198], [-0.004, 4.572, 7.255], [4.152, 4.553, 7.259], [6.229, 2.988, 7.226], [2.072, 2.988, 7.226], [6.192, 8.729, 7.438], [2.114, 8.727, 7.438], [-0.005, 11.807, 9.061], [4.145, 11.906, 9.105], [-0.007, 5.957, 9.27], [4.147, 5.604, 9.482], [6.286, 1.518, 9.398], [2.018, 1.519, 9.395], [2.134, 7.21, 9.692], [6.163, 7.209, 9.692], [-0.009, 10.159, 10.888], [4.14, 10.218, 10.89], [-0.007, 4.815, 11.425], [4.141, 3.479, 11.449], [8.253, 2.41, 11.51], [6.234, 11.844, 11.736], [2.051, 11.856, 11.736], [4.14, 7.72, 12.037], [-0.019, 7.677, 12.101], [6.094, 5.17, 12.524], [2.191, 5.176, 12.532], [2.103, 2.607, 13.458], [6.17, 2.602, 13.459], [4.139, 10.636, 13.443], [8.297, 10.626, 13.447], [8.295, 1.322, 13.793], [6.219, 9.264, 13.895], [2.06, 9.265, 13.892], [4.137, 1.303, 13.843], [8.292, 4.414, 14.405], [4.143, 4.419, 14.529], [2.116, 6.911, 14.436], [6.164, 6.908, 14.434], [4.139, 9.127, 15.402], [8.296, 9.184, 15.431], [6.23, 11.739, 15.487], [2.058, 11.74, 15.487], [6.244, 3.015, 16.06], [2.035, 3.017, 16.06], [4.139, 6.776, 16.284], [8.295, 6.799, 16.142], [6.239, 5.467, 16.562], [2.042, 5.467, 16.56], [4.14, 1.698, 16.622], [8.296, 1.673, 16.664], [6.228, 8.472, 17.44], [2.056, 8.47, 17.442], [4.143, 10.959, 17.459], [8.298, 10.958, 17.47], [6.214, 1.723, 18.19], [2.067, 1.724, 18.19], [4.143, 4.209, 18.246], [-0.009, 4.207, 18.232], [6.215, 11.01, 18.951], [2.065, 11.014, 18.949], [4.138, 7.228, 19.1], [8.3, 7.218, 19.115], [6.222, 5.895, 19.4], [2.062, 5.887, 19.429], [4.137, 9.682, 19.7], [8.296, 9.678, 19.69], [4.146, 0.939, 20.102], [8.296, 0.94, 20.104], [6.228, 3.5, 20.27], [2.06, 3.484, 20.261], [4.166, 5.685, 21.147], [8.27, 5.676, 21.16], [6.218, 8.169, 21.26], [2.069, 8.174, 21.266], [6.216, 11.257, 21.65], [2.068, 11.262, 21.64], [4.154, 3.3, 21.798], [8.292, 3.296, 21.831], [6.217, 1.962, 22.294], [2.073, 1.97, 22.291], [4.138, 9.911, 22.366], [8.297, 9.926, 22.334], [6.218, 4.776, 23.398], [2.082, 4.81, 23.293], [4.139, 7.417, 23.202], [8.301, 7.446, 23.191], [6.235, 9.966, 23.87], [2.038, 10.021, 23.885], [4.146, 0.683, 23.78], [-0.01, 0.691, 23.78]]}, "structure_relaxed_in_r2scan": {"lattice_angstrom": [[8.311, 0.0, 0.0], [0.0, 11.803, 0.0], [4.022, 2.668, 42.344]], "species": ["Zn", "Zn", "Zn", "Zn", "Zn", "Zn", "Zn", "Zn", "Zn", "Zn", "Y", "Y", "Zn", "Zn", "Zn", "In", "Zn", "Y", "Y", "In", "In", "In", "As", "As", "As", "As", "Y", "As", "As", "Al", "Al", "Al", "As", "Al", "As", "As", "As", "As", "In", "As", "In", "In", "In", "Al", "Al", "Al", "Al", "As", "As", "As", "As", "As", "As", "As", "As", "In", "In", "In", "In", "Al", "As", "Al", "As", "Al", "As", "Al", "As", "As", "As", "As", "As", "In", "In", "In", "In", "Al", "As", "Al", "As", "Al", "As", "Al", "As", "As", "As", "As", "As", "In", "In", "In", "In", "Al", "As", "Al", "As", "Al", "As", "Al", "As", "As", "As", "As", "As", "In", "In", "In", "In", "Al", "Al", "Al", "Al", "As", "As", "As", "As", "As", "As", "As", "In", "Zn", "Y", "Y", "Y", "Y", "Zn", "Zn", "Zn", "Zn", "Zn", "Zn", "Zn", "Zn", "Zn", "Zn", "Y", "Y", "Zn", "Zn", "Zn", "Zn", "Y", "Y", "Zn", "Zn", "Zn", "Zn", "Zn", "Zn", "Zn", "Zn", "Y", "Y", "Zn", "Zn", "Zn", "Zn", "Y", "Y", "Zn", "Zn", "Zn", "Zn", "Zn", "Zn", "Zn", "Zn", "Y", "Y", "Zn", "Zn", "Zn", "Zn", "Y", "Y", "Zn", "Zn", "Zn", "Zn", "Zn", "Zn", "Zn", "Zn", "Y", "Y", "Zn", "Zn", "Zn", "Zn", "Y", "Y"], "cartesian_positions_angstrom": [[2.196, 4.928, -17.75], [6.342, 4.939, -17.647], [2.171, 11.474, -17.227], [6.417, 11.504, -17.204], [4.323, 3.463, -17.066], [0.077, 3.489, -17.086], [4.275, 0.992, -16.851], [0.229, 1.076, -16.425], [2.198, 8.979, -16.495], [6.345, 9.018, -16.446], [0.147, 6.713, -16.342], [4.223, 6.678, -16.283], [6.45, 2.315, -16.006], [4.228, 10.306, -15.762], [0.162, 10.339, -15.756], [2.135, 3.726, -15.283], [6.331, 4.738, -15.078], [2.259, 0.313, -14.293], [6.301, 11.75, -14.189], [4.544, 2.524, -14.035], [6.343, 8.247, -13.835], [2.168, 8.249, -13.834], [0.097, 5.431, -13.771], [4.211, 5.21, -13.759], [4.161, 10.136, -13.213], [0.151, 10.124, -13.214], [8.164, 2.769, -13.272], [1.963, 1.425, -11.579], [6.331, 1.303, -11.504], [4.122, 11.864, -11.454], [4.21, 5.927, -11.399], [0.03, 6.057, -11.368], [6.243, 7.303, -11.36], [0.063, 11.664, -11.266], [2.153, 7.265, -11.359], [0.017, 4.537, -9.401], [4.189, 4.499, -9.381], [4.146, 10.56, -9.335], [2.092, 2.944, -9.398], [0.024, 10.403, -9.2], [6.269, 2.92, -9.374], [6.193, 8.928, -9.338], [2.139, 8.885, -9.334], [8.314, 5.9, -7.29], [4.169, 5.876, -7.286], [4.155, 11.831, -7.246], [0.015, 11.827, -7.227], [6.228, 7.254, -7.294], [2.082, 1.376, -7.291], [2.098, 7.236, -7.283], [6.244, 1.354, -7.276], [8.311, 10.455, -5.194], [8.311, 4.554, -5.194], [4.156, 10.455, -5.194], [4.156, 4.554, -5.194], [6.233, 8.852, -5.194], [6.233, 2.951, -5.194], [2.078, 8.852, -5.194], [2.078, 2.951, -5.194], [8.311, 0.0, -3.117], [6.233, 7.249, -3.117], [8.311, 5.901, -3.117], [6.233, 1.348, -3.117], [4.156, 0.0, -3.117], [2.078, 7.249, -3.117], [4.156, 5.901, -3.117], [2.078, 1.348, -3.117], [8.311, 10.455, -1.039], [8.311, 4.554, -1.039], [4.156, 10.455, -1.039], [4.156, 4.554, -1.039], [6.233, 8.852, -1.039], [6.233, 2.951, -1.039], [2.078, 8.852, -1.039], [2.078, 2.951, -1.039], [8.311, 0.0, 1.039], [6.233, 7.249, 1.039], [8.311, 5.901, 1.039], [6.233, 1.348, 1.039], [4.156, 0.0, 1.039], [2.078, 7.249, 1.039], [4.156, 5.901, 1.039], [2.078, 1.348, 1.039], [8.311, 10.455, 3.117], [8.311, 4.554, 3.117], [4.156, 10.455, 3.117], [4.156, 4.554, 3.117], [6.233, 8.852, 3.117], [6.233, 2.951, 3.117], [2.078, 8.852, 3.117], [2.078, 2.951, 3.117], [8.311, 0.0, 5.194], [6.233, 7.249, 5.194], [8.311, 5.901, 5.194], [6.233, 1.348, 5.194], [4.156, 0.0, 5.194], [2.078, 7.249, 5.194], [4.156, 5.901, 5.194], [2.078, 1.348, 5.194], [-0.001, 10.305, 7.152], [4.155, 10.408, 7.2], [-0.003, 4.569, 7.247], [4.154, 4.535, 7.206], [6.237, 2.986, 7.233], [2.07, 2.987, 7.232], [6.188, 8.73, 7.456], [2.121, 8.729, 7.458], [-0.001, 11.802, 9.062], [4.148, 11.912, 9.127], [-0.005, 5.927, 9.288], [4.151, 5.561, 9.421], [6.306, 1.521, 9.397], [2.007, 1.523, 9.393], [2.142, 7.184, 9.673], [6.158, 7.185, 9.672], [-0.006, 10.158, 10.871], [4.138, 10.206, 10.865], [-0.008, 4.83, 11.471], [4.135, 3.584, 11.45], [8.247, 2.446, 11.576], [6.232, 11.841, 11.737], [2.053, 11.855, 11.735], [4.144, 7.721, 12.086], [-0.017, 7.671, 12.1], [6.1, 5.208, 12.6], [2.179, 5.211, 12.615], [2.103, 2.613, 13.47], [6.173, 2.605, 13.475], [4.14, 10.61, 13.407], [8.299, 10.602, 13.414], [8.298, 1.272, 13.781], [6.227, 9.281, 13.849], [2.056, 9.28, 13.853], [4.138, 1.265, 13.79], [8.29, 4.45, 14.5], [4.142, 4.436, 14.568], [2.084, 6.966, 14.513], [6.19, 6.968, 14.511], [4.14, 9.085, 15.369], [8.296, 9.153, 15.413], [6.218, 11.703, 15.467], [2.06, 11.704, 15.467], [6.224, 3.013, 16.062], [2.051, 3.013, 16.059], [4.138, 6.783, 16.348], [8.295, 6.805, 16.265], [6.233, 5.471, 16.574], [2.046, 5.469, 16.569], [4.139, 1.676, 16.564], [8.296, 1.677, 16.563], [6.217, 8.509, 17.485], [2.061, 8.508, 17.487], [4.138, 10.999, 17.462], [8.298, 11.004, 17.478], [6.238, 1.666, 18.165], [2.043, 1.668, 18.168], [4.137, 4.191, 18.202], [-0.016, 4.185, 18.19], [6.221, 11.028, 19.011], [2.061, 11.026, 19.023], [4.14, 7.219, 19.102], [8.295, 7.216, 19.104], [6.22, 5.886, 19.37], [2.058, 5.883, 19.385], [4.147, 9.707, 19.71], [8.291, 9.699, 19.696], [4.146, 0.973, 20.157], [8.291, 0.978, 20.192], [6.226, 3.526, 20.301], [2.056, 3.513, 20.285], [4.154, 5.658, 21.114], [8.282, 5.644, 21.116], [6.219, 8.134, 21.242], [2.063, 8.148, 21.233], [6.212, 11.239, 21.668], [2.071, 11.254, 21.661], [4.151, 3.303, 21.841], [8.292, 3.296, 21.898], [6.211, 1.963, 22.312], [2.076, 1.981, 22.31], [4.136, 9.882, 22.395], [8.298, 9.895, 22.389], [6.214, 4.801, 23.402], [2.08, 4.843, 23.283], [4.125, 7.398, 23.154], [8.301, 7.376, 23.158], [6.228, 9.998, 23.894], [2.045, 10.04, 23.904], [4.14, 0.665, 23.786], [-0.011, 0.699, 23.796]]}}], "notes_on_the_results": {"notes": ["in its cell the two crystals have mixed, so the interface isn't abrupt: the barrier there is that of the mixed layer found, and not of the contact's own crystal and face, and the interface energy includes the heat of that reaction, as far as this thin cell and short search let it go", "the search could add or remove atoms at the chemical potentials given, as if from a reservoir, and the interface energy includes what that gained; had the two crystals been their only source, with pure elements left over or the alloy's proportions shifted, the same cells would give 0.47 J/m², or less if those elements reacted in turn"]}, "run_times": ["structure search with the learned potential PET-MAD (190 atoms): 860 s on 16 vCPUs (AMD EPYC).", "r²SCAN relaxation in our DFT code (190 atoms): 216 s on 60 vCPUs (Intel Xeon).", "r²SCAN single point in our DFT code (190 atoms): 811 s on 60 vCPUs (Intel Xeon)."]}